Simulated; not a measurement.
{"formula": "KPdScCl6", "space_group": "P312", "property": "magnetic ground state among collinear orders", "method": {"name": "r²SCAN+rVV10", "program": "dft", "known_error": "On insulators without a U in our tests, it told rightly whether a magnet has a net moment or is an antiferromagnet in 124 of 135, missed measured ordered moments by 0.4 μB on average, and gave an order to 9 of 22 that really have none. Its competing phases and elements may have used any of our builds. Put on one zero, their energies agreed within 0.13 meV per atom in nine of ten, but about one magnetic run in fifty ended in another state."}, "notes": ["The moments are spins alone, and a site's is that within a sphere whose radius is about 0.4 of its atom's shortest bond.", "Without a U, the gap in r²SCAN+rVV10 of a compound with moments on an open d shell can be several times too narrow."], "caution": "Some of these results are doubtful; see the notes after them.", "structure": {"cell": {"a": 6.459, "c": 6.796}, "sites": [["K", "1a", 0, 0, 0], ["Pd", "1d", "1/3", "2/3", 0.5], ["Sc", "1f", "2/3", "1/3", 0.5], ["Cl", "6l", 0.3676, 0.0037, 0.7112]], "relaxed_in": "r²SCAN+rVV10", "starting_structure": "a calculated one from the Alexandria database"}, "values": {"magnetic_order": "antiferromagnetic", "kind_of_order_is_decided_in_this_method": true, "net_moment_μB_per_formula_unit": 0.0, "site_moments_μB": {"Pd": [1.25, -1.25], "Cl": [0.1, -0.1]}, "list_of_orders": [{"order": "the ground state's order (spins opposed in none of the Pd–Pd pairs at 6.46 Å and all at 6.80 Å)", "energy_meV_per_magnetic_atom": -0.7}, {"order": "spins opposed in 2/3 of the Pd–Pd pairs at 6.46 Å and none at 6.80 Å", "energy_meV_per_magnetic_atom": -0.1}, {"order": "parallel spins", "energy_meV_per_magnetic_atom": 0}, {"order": "spins opposed in 2/3 of the Pd–Pd pairs at 6.46 Å and all at 6.80 Å", "energy_meV_per_magnetic_atom": 0.0}]}, "ground_state": {"method": "r²SCAN+rVV10", "program": "dft", "energy_above_hull_meV_per_atom": 45}, "notes_on_the_results": {"notes": ["By their coarse meshes of k-points, the list's energies can be several meV off.", "The lowest orders that were compared lie within 1 meV per magnetic atom of each other, so in this method the crystal would order only below about 10 K, if at all, unless other pairs of spins couple more strongly.", "Spins are parallel out to 6.46 Å, and opposed in all of the Pd–Pd pairs at 6.80 Å and in all at 9.38 Å. The spins form alternating (001) layers, 6.8 Å apart. With its spins parallel, the net moment is 2.00 μB per formula unit, which counts the spin outside the spheres too.", "This is the lowest state found from five collinear starts. The list's distances and energies, per Pd, are from rougher runs with fewer k-points, on the structure relaxed from parallel spins. With the full k-points, and relaxed only where that promised a gain, this state lies 0.7 meV per Pd below parallel spins. Relaxing this order promised next to no gain, so its structure is the one to which the parallel start relaxed. The list leaves out the state without moments, which lies at +786."]}}